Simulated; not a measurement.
{"formula": "La2AuSn", "space_group": "Amm2", "property": "Mössbauer parameters", "of": {"nucleus": "119Sn"}, "method": {"name": "r²SCAN", "program": "dft", "known_error": "In our tests its isomer shifts missed 27 measured ones by 0.12 mm/s on average, and its splittings were typically a quarter off, and too large for tin(II)."}, "notes": ["The parameters are for atoms at rest. Velocities are for the γ ray of 23.87 keV. The splitting has the sign of eQVzz, for the excited level's tabulated quadrupole moment Q of −132 mb (Stone, IAEA, INDC(NDS)-0833, 2021).", "The isomer shift is against CaSnO₃ or SnO₂, from the density at the nucleus by a straight line that is fitted to the measured shifts of 27 sites. How well it ranks similar crystals hasn't been tested.", "Spin–orbit coupling is left out, which can move the gradients at and beside Au and Sn. In our tests it moved some heavy elements' by next to nothing, and Bi's in Bi₂Se₃ by over half."], "structure": {"cell": {"a": 4.622, "b": 4.479, "c": 11.757}, "sites": [["La", "2a", 0, 0, 0], ["La", "2b", 0.5, 0, 0.2756], ["Au", "2a", 0, 0, 0.7278], ["Sn", "2b", 0.5, 0, 0.5612]], "relaxed_in": "r²SCAN", "starting_structure": "a calculated one from the Open Quantum Materials Database"}, "values": {"sites": {"Sn": {"isomer_shift_mm_per_s": 1.89, "quadrupole_splitting_mm_per_s": 0.75, "Vzz_1e21_V_per_m2": -8.39, "asymmetry": 0.7, "Vzz_axis": "along b"}}}, "ground_state": {"method": "r²SCAN", "program": "dft", "energy_above_hull_meV_per_atom": 40, "magnetic_order": "none"}, "notes_on_the_results": {"notes": ["By Löwdin's projections, Sn's valence shell holds 1.40 s and 3.28 p electrons, of which the p orbital along the axis of Vzz holds 1.10 electrons, and the two across it 1.09 each on average. These counts move charge from anions to cations, so they compare only between sites with like neighbours, and to about 0.03 electron. In our tests an imbalance of under 0.2 electron followed the gradient poorly. In a few test crystals an s electron was worth about +3.6 mm/s of shift, and a p electron −0.4."]}, "run_times": {"this_property": ["r²SCAN single point with electric field gradients, 2 runs (4 atoms): 23 s (3,240 k-points) and 48 s (8,400 k-points) on 16 vCPUs (AMD EPYC).", "r²SCAN single point (4 atoms, 1,760 k-points): 57 s on 4 vCPUs (AMD EPYC).", "Together these used 23 vCPU-minutes."]}}